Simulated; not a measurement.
{"formula": "SrCa4(PO4)3F", "space_group": "P6_3", "property": "electric field gradients and quadrupole couplings", "method": {"name": "r²SCAN", "program": "dft", "known_error": "In our tests on 74 crystals, 83 quadrupole couplings of various elements lay typically 10% from the measured ones, and within 25% four times in five, though small ones can be far off."}, "notes": ["The gradients are for atoms at rest. Vzz is the tensor's principal value of largest size. A coupling is the size of eQVzz/h, for the isotope's tabulated quadrupole moment Q (Stone, IAEA, INDC(NDS)-0833, 2021). A site's number counts its element's sites in the structure's order.", "The remaining notes are on the crystal's structure and ground state.", "The gap in r²SCAN is typically 20 to 30% too narrow, by our tests."], "caution": "Some of these results are doubtful; see the notes after them.", "values": {"sites": {"Sr": {"Vzz_1e21_V_per_m2": -3.57, "asymmetry": 0.0, "isotope": "87Sr", "quadrupole_coupling_size_MHz": 26.4, "highest_NQR_line_MHz": 4.39}, "Ca1": {"Vzz_1e21_V_per_m2": -2.16, "asymmetry": 0.0, "isotope": "43Ca", "quadrupole_coupling_size_MHz": 2.13, "highest_NQR_line_MHz": 0.456}, "Ca2": {"Vzz_1e21_V_per_m2": 1.41, "asymmetry": 0.83, "isotope": "43Ca", "quadrupole_coupling_size_MHz": 1.39, "highest_NQR_line_MHz": 0.276}, "P": {"Vzz_1e21_V_per_m2": 0.32, "asymmetry": 0.23}, "O1": {"Vzz_1e21_V_per_m2": 7.75, "asymmetry": 0.14, "Vzz_axis": "towards a neighbouring P", "isotope": "17O", "quadrupole_coupling_size_MHz": 4.8, "highest_NQR_line_MHz": 1.43}, "O2": {"Vzz_1e21_V_per_m2": 7.64, "asymmetry": 0.13, "Vzz_axis": "towards a neighbouring P", "isotope": "17O", "quadrupole_coupling_size_MHz": 4.73, "highest_NQR_line_MHz": 1.41}, "O3": {"Vzz_1e21_V_per_m2": 7.75, "asymmetry": 0.16, "Vzz_axis": "towards a neighbouring P", "isotope": "17O", "quadrupole_coupling_size_MHz": 4.8, "highest_NQR_line_MHz": 1.43}, "O4": {"Vzz_1e21_V_per_m2": 8.03, "asymmetry": 0.22, "Vzz_axis": "towards a neighbouring P", "isotope": "17O", "quadrupole_coupling_size_MHz": 4.97, "highest_NQR_line_MHz": 1.48}, "F": {"Vzz_1e21_V_per_m2": -1.94, "asymmetry": 0.0}}}, "structure": {"cell": {"a": 9.402, "c": 6.987}, "sites": [["Sr", "2b", "1/3", "2/3", -0.0023], ["Ca", "2b", "1/3", "2/3", 0.4977], ["Ca", "6c", 0.0071, 0.2476, 0.2475], ["P", "6c", 0.0278, 0.3927, 0.7497], ["O", "6c", 0.0752, 0.3247, 0.5756], ["O", "6c", 0.0956, 0.3517, 0.9293], ["O", "6c", 0.113, 0.5817, 0.7306], ["O", "6c", 0.1597, 0.6844, 0.2636], ["F", "2a", 0, 0, 0.2686]], "relaxed_in": "r²SCAN", "starting_structure": "a calculated one from the Materials Project"}, "ground_state": {"method": "r²SCAN", "program": "dft", "energy_above_hull_meV_per_atom": 4, "magnetic_order": "none"}, "notes_on_the_results": {"notes": ["By Löwdin's projections, O1's p orbital along the axis of Vzz holds 1.57 electrons, and the two across it 1.77 each on average; O3's p orbital along the axis of Vzz holds 1.56 electrons, and the two across it 1.77 each on average; O4's p orbital along the axis of Vzz holds 1.56 electrons, and the two across it 1.77 each on average. These counts move charge from anions to cations, so they compare only between sites with like neighbours, and to about 0.03 electron. In our tests such counts followed large changes of a gradient, but not always those of about 10%.", "Where the asymmetry is near 1, Vzz's sign and axis say little."]}, "run_times": {"this_property": ["r²SCAN single point with electric field gradients (42 atoms, 96 k-points): 23 s on 16 vCPUs (AMD EPYC).", "r²SCAN single point (42 atoms, 96 k-points): 29 s on 16 vCPUs (AMD EPYC).", "Together these used 14 vCPU-minutes."]}}